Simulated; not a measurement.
{"formula": "In4Sn3O12", "space_group": "P1", "property": "surface energy and band edges", "of": {"face": "(0 1 -1)", "terminations": ["O, with O at 0.10 Å, 2 O at 0.29 Å and O at 0.42 Å beneath it as cut", "2 O, with O at 0.17 Å, 2 O at 0.35 Å and InO at 0.74 Å beneath it as cut"]}, "method": {"name": "r²SCAN on a slab, with HSE06 for the band edges that are marked so", "program": "dft", "known_error": "In our tests on ten faces, ionisation energies were on average 0.4 eV off in HSE06 and 0.8 in r²SCAN, and up to 1.1 and 1.7 too low (MgO), and seven faces' affinities 0.3 and 0.4 eV off on average, and up to 0.9 and 1.2; the surface energy is untested."}, "notes": ["The band edges are the crystal's own, and leave out the face's states in the gap, which either side may hold.", "The cut breaks 9.0 In–O (2.10 to 2.63 Å) and 5.1 Sn–O (2.08 to 2.13 Å) bonds per nm², for the two new faces together.", "The slab's two sides differ, so its energy and stress are their means, and any pair of numbers is in the order of the terminations.", "The slab is bare and stoichiometric. A learned potential (PET-OMat) chose its cut and starting positions, from which r²SCAN relaxed it, with its middle held. A reconstruction may have been missed.", "The values leave out spin–orbit coupling.", "The remaining notes are on the crystal's structure and ground state.", "The gap of an oxide of Zn, Cd, In or tetravalent Sn in r²SCAN is often half the real one."], "values": {"mean_surface_energy_J_per_m2": 1.06, "ionisation_energy_eV": [7.2, 7.39], "electron_affinity_eV": [5.41, 5.59], "ionisation_energy_hse06_eV": [7.9, 8.1], "electron_affinity_hse06_eV": [5.14, 5.35], "filled_surface_states_above_valence_top_eV": 0.61, "mean_tensile_surface_stress_averaged_over_directions_N_per_m": 3.4, "outer_atoms_move_out_from_slab_middle_A": [{"O": -0.01}, {"O": {"least": -0.13, "greatest": 0.05}}]}, "structure": {"cell": {"a": 6.214, "b": 6.28, "c": 12.418, "alpha": 99.69, "beta": 99.26, "gamma": 99.4}, "sites": [["In", "1a", 0, 0, 0], ["In", "1a", 0.0014, 0.0001, 0.5053], ["In", "1a", 0.0874, 0.2599, 0.2806], ["In", "1a", 0.2528, 0.5538, 0.0445], ["In", "1a", 0.5366, 0.1795, 0.6495], ["In", "1a", 0.7051, 0.4706, 0.9129], ["In", "1a", 0.7098, 0.4728, 0.4164], ["In", "1a", 0.79, 0.7312, 0.6952], ["Sn", "1a", 0.0821, 0.2639, 0.7804], ["Sn", "1a", 0.2546, 0.5438, 0.5466], ["Sn", "1a", 0.3961, 0.8681, 0.8461], ["Sn", "1a", 0.3989, 0.8659, 0.3477], ["Sn", "1a", 0.5314, 0.1893, 0.147], ["Sn", "1a", 0.7909, 0.7311, 0.1917], ["O", "1a", 0.0806, 0.9118, 0.2917], ["O", "1a", 0.0861, 0.9382, 0.8072], ["O", "1a", 0.2168, 0.2991, 0.6443], ["O", "1a", 0.2191, 0.2773, 0.1373], ["O", "1a", 0.2939, 0.5526, 0.8727], ["O", "1a", 0.2999, 0.5591, 0.3832], ["O", "1a", 0.3417, 0.9788, 0.5006], ["O", "1a", 0.3511, 0.9564, 0.01], ["O", "1a", 0.4379, 0.7722, 0.684], ["O", "1a", 0.4612, 0.7522, 0.1928], ["O", "1a", 0.4808, 0.1815, 0.8179], ["O", "1a", 0.4924, 0.1754, 0.3099], ["O", "1a", 0.5633, 0.452, 0.5561], ["O", "1a", 0.5738, 0.4406, 0.0571], ["O", "1a", 0.7076, 0.8056, 0.8861], ["O", "1a", 0.7156, 0.8106, 0.3901], ["O", "1a", 0.7977, 0.0399, 0.1412], ["O", "1a", 0.808, 0.4504, 0.2523], ["O", "1a", 0.8265, 0.0466, 0.6458], ["O", "1a", 0.8275, 0.4453, 0.7567], ["O", "1a", 0.9671, 0.6919, 0.0608], ["O", "1a", 0.9795, 0.2852, 0.9337], ["O", "1a", 0.9858, 0.6834, 0.5573], ["O", "1a", 0.9874, 0.2875, 0.4392]], "relaxed_in": "r²SCAN", "starting_structure": "a calculated one from the Materials Project", "slab": {"atoms": 114, "thickness_A": 17.7, "surface_cell": {"a": 6.21, "b": 12.94, "gamma": 76.5}}}, "ground_state": {"method": "r²SCAN", "program": "dft", "energy_above_hull_meV_per_atom": 39, "magnetic_order": "none"}, "notes_on_the_results": {"notes": ["Another cut of this face gives 1.08 J/m², as the mean of its two sides."]}, "run_times": {"this_property": ["The learned potential PET-OMat, first guess at the structure, which DFT may not use (38 atoms): 19 s on 4 vCPUs (AMD EPYC).", "The learned potential PET-OMat, screening and relaxations of candidate slabs, 7 runs: from 10 s (at most 128 atoms) to 15 min (at most 128 atoms, 12 faces) on 16 vCPUs, summing to 37 min.", "r²SCAN single point, 32 runs: from 14 s (38 atoms, 32 k-points) to 10 min (152 atoms, 45 k-points, cell with vacuum) on 16 vCPUs (AMD EPYC), summing to 78 min.", "r²SCAN single point (228 atoms, 27 k-points, cell with vacuum): 12 min on 32 vCPUs (AMD EPYC).", "r²SCAN relaxation in a fixed cell, 6 runs (cell with vacuum, 6 steps): from 37 s (76 atoms, 6 k-points) to 4.8 min (228 atoms, 4 k-points) on 16 vCPUs (AMD EPYC), summing to 13 min.", "r²SCAN single point with band energies, 5 runs: from 13 s (38 atoms, 18 k-points, bands at 1 k-point) to 12 min (228 atoms, 10 k-points, bands at 11 k-points, cell with vacuum) on 16 vCPUs (AMD EPYC), summing to 17 min.", "HSE06 single point with band energies (38 atoms, 24 k-points, bands at 2 k-points): 57 s on 32 vCPUs (AMD EPYC).", "HSE06 single point, 3 runs (cell with vacuum): from 46 s (76 atoms, 2 k-points) to 8.6 min (152 atoms, 3 k-points) on 16 vCPUs (AMD EPYC), summing to 10 min.", "Together these used 48 vCPU-hours.", "These runs were for 8 cuts of its faces together."]}}